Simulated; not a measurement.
{"formula": "BiCoPa2O8", "space_group": "I-4", "property": "relaxed structure and formation energy", "method": {"name": "r²SCAN+U (U = 2.3 eV on Co)", "program": "dft", "known_error": "On oxides and halides with a U in our tests, it missed measured formation enthalpies by 0.03 eV per atom and volumes by 1% on average."}, "notes": ["A learned potential took the relaxation's first steps, and DFT finished it. No distortion of lower symmetry was looked for, except any that an order of spins or orbitals brings, so the crystal may be unstable against one.", "The values with spin–orbit coupling rest on a further run, with no atom moved and the spins started along c. All the others leave it out. With Pa to Cm we haven't tested the coupling's effect on the formation energy against measurement, and it can differ much between functionals and between programs.", "The hull is built from a list of measured and predicted phases of these elements, in the same method. Most of those were relaxed by a learned potential and then loosely by DFT, which in a few left the potential's cell as it was.", "The energies of the metals with a U, and of O₂, F₂ and Cl₂, each have a shift that is fitted to measured formation enthalpies.", "A label such as Pa1 counts that element's sites, in the structure's order.", "Our list of phases has no other structure of this formula, so none was compared.", "Few compounds of Pa have been made, so a missing competing phase is likelier than usual.", "Protactinium has no stable isotope, so this crystal is radioactive.", "Its gap is called direct or indirect in the zone of the magnetic cell, which is twice as large as the crystal's primitive cell and folds its bands.", "In our tests on oxides, the gap in r²SCAN with a U missed measured ones by 0.5 eV on average, and was about as often too wide as too narrow.", "r²SCAN+U can choose the wrong magnetic order, or give one to a crystal that really has none."], "caution": "Some of these results are doubtful; see the notes after them.", "values": {"formation_energy_eV_per_atom": -2.782, "energy_above_hull_meV_per_atom": 98, "band_gap_eV": 1.1, "gap_is_direct": true, "least_direct_gap_eV": 1.1, "density_g_per_cm3": 9.09, "volume_Å3_per_atom": 13.06, "magnetic_order": "antiferromagnetic", "kind_of_order_is_decided_in_this_method": true, "net_moment_μB_per_formula_unit": 0.0, "formation_energy_with_spin_orbit_eV_per_atom": -2.752, "band_gap_with_spin_orbit_eV": 1.03, "dimensions_of_bonding": 3, "is_polar": false, "nearest_neighbours_Å": {"Co–O": 1.93, "Pa–O": 2.16, "Bi–O": 2.28}, "neighbours": {"Bi": "8 O (4 at 2.28 and 4 at 2.65 Å)", "Co": "8 O (4 at 1.93 and 4 at 2.82 Å) [CoO₄ tetrahedron, angles 106 to 118°]", "Pa1": "8 O (4 at 2.16 and 4 at 2.50 Å)", "Pa2": "8 O (4 at 2.23 and 4 at 2.37 Å) [PaO₈ triangular dodecahedron]", "O1": "2 Pa at 2.16 and 2.23 Å, 1 Bi at 2.28 Å and 1 Co at 2.82 Å", "O2": "1 Co at 1.93 Å, 2 Pa at 2.37 and 2.50 Å and 1 Bi at 2.65 Å"}, "shortest_distances_of_other_pairs_Å": {"Bi–Pa": 3.79, "Co–Pa": 3.79, "Bi–Co": 3.82, "Pa–Pa": 3.82}, "lowest_mixture_of_other_formulas": [{"formula": "BiPaO4", "space_group": "R-3m", "share_of_atoms": 0.5, "formation_energy_eV_per_atom": -2.943, "structure_is_from": "our own calculations"}, {"formula": "Pa2O5", "space_group": "R-3m", "share_of_atoms": 0.292, "formation_energy_eV_per_atom": -3.954, "structure_is_from": "our own calculations"}, {"formula": "Co3O4", "space_group": "Fd-3m", "share_of_atoms": 0.194, "formation_energy_eV_per_atom": -1.309, "structure_is_from": "the Materials Project"}, {"formula": "O2", "share_of_atoms": 0.014}], "energy_above_that_mixture_meV_per_atom": 98}, "structure": {"cell": {"a": 5.366, "c": 10.889}, "sites": [["Bi", "2a", 0, 0, 0], ["Co", "2c", 0, 0.5, 0.25], ["Pa", "2b", 0, 0, 0.5], ["Pa", "2d", 0, 0.5, 0.75], ["O", "8g", 0.1893, 0.292, 0.599], ["O", "8g", 0.2037, 0.2702, 0.3416]], "relaxed_in": "r²SCAN+U (U = 2.3 eV on Co)", "before_relaxation": {"source": "a calculated one from the Alexandria database", "space_group": "I-4", "cell": {"a": 5.402, "c": 10.952}, "sites": [["Bi", "2a", 0, 0, 0], ["Co", "2c", 0, 0.5, 0.25], ["Pa", "2b", 0, 0, 0.5], ["Pa", "2d", 0, 0.5, 0.75], ["O", "8g", 0.1873, 0.2914, 0.5993], ["O", "8g", 0.2053, 0.2717, 0.342]]}}, "notes_on_the_results": {"notes": ["The lowest orders that were compared lie within 1 meV per magnetic atom of each other, so in this method the crystal would order only below about 10 K, if at all, unless other pairs of spins couple more strongly.", "Through its 8 O, Bi shares edges with 4 Co and 8 Pa. Through its 8 O, Co shares edges with 4 Bi and 8 Pa. Through its 8 O, each Pa shares edges with 4 Bi, 4 Co and 4 Pa.", "The formation energy is relative to rhombohedral Bi, Co's fitted energy, tetragonal Pa and O₂'s fitted energy.", "Occupations of the d shells' natural orbitals, out of 1 for each spin, with U = 2.3 eV on Co: Co, majority 1.00 × 2, 0.99 × 3 and minority 0.99, 0.36, 0.19 × 2, 0.18.", "The electrons with a U may settle in several states, and this is the lowest that a search found in this cell.", "Spin–orbit coupling changes the gap by at most a third, and on average narrows the direct gaps by under a third of the least one, so the bands are taken not to be inverted by it."]}, "run_times": {"relaxation_and_ground_state": ["The learned potential PET-OMat, first guess at the structure, which DFT may not use (12 atoms): 6 s on 4 vCPUs (AMD EPYC).", "r²SCAN+U single point, 13 runs: from 26 s (12 atoms, 75 k-points, light settings) to 3.0 min (12 atoms, 256 k-points, spin-polarised) on 4 vCPUs (Intel Xeon), summing to 19 min.", "r²SCAN+U single point, 3 runs (24 atoms, spin-polarised): from 87 s (64 k-points, light settings) to 2.0 min (128 k-points) on 16 vCPUs (Intel Xeon), summing to 5.0 min.", "r²SCAN+U search for the lowest filling of the orbitals, 2 runs (spin-polarised, light settings): 54 s (12 atoms, 16 k-points) and 59 s (24 atoms, 8 k-points) on 4 vCPUs (Intel Xeon).", "r²SCAN+U relaxation (12 atoms, 75 k-points, spin-polarised, 7 steps): 79 s on 16 vCPUs (Intel Xeon).", "r²SCAN+U single point with band energies, 3 runs (24 atoms, spin-polarised): from 33 s (3×3×3 k-mesh, bands at 12 k-points) to 2.8 min (128 k-points, bands at 29 k-points) on 16 vCPUs (Intel Xeon), summing to 6.2 min.", "r²SCAN+U+SOC single point with band energies, 2 runs (24 atoms, 3×3×3 k-mesh): 5.8 min (bands at 12 k-points) and 29 min (with a search for the band edges over many further k-points) on 16 vCPUs (Intel Xeon).", "Together these used 14 vCPU-hours."]}}